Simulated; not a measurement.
{"formula": "ScHf2Ag", "space_group": "Pmma", "property": "Bader charges", "method": {"name": "r²SCAN, with Bader's analysis of the density", "program": "our DFT code", "known_error": "In our tests on over 100 crystals, our DFT code's and VASP's mean charges of an element differed by 0.01 e in the median, and by about 0.3 e at most, in perchlorates, where our DFT code's match a calculation with all the electrons."}, "notes": ["Sites are numbered by element in the order of the structure's list, and are given only where an element's atoms differ by 0.05 e or more.", "A Bader charge is not an oxidation state: in a salt it's usually smaller, and in an alloy it also counts how the atoms share the space.", "Our own script averages the atoms' charges, and gives any maximum of the density on a bond between two like atoms of a non-metal or metalloid to those atoms.", "Electrons between the atoms, as in an electride, count as an atom's unless the density has a maximum there.", "The values leave out spin–orbit coupling."], "values": {"mean_charges_e": {"Sc": 1.42, "Hf": -0.02, "Ag": -1.37}, "charges_of_unlike_sites_e": {"Hf1": 0.18, "Hf2": -0.23}, "mean_basin_volumes_Å3": {"Sc": 12.8, "Hf": 22.8, "Ag": 26.3}}, "structure": {"cell": {"a": 4.988, "b": 3.218, "c": 10.553}, "sites": [["Sc", "2e", 0.25, 0, 0.142], ["Hf", "2e", 0.25, 0, 0.6685], ["Hf", "2f", 0.25, 0.5, 0.4117], ["Ag", "2f", 0.25, 0.5, 0.906]], "relaxed_in": "r²SCAN", "starting_structure": "a calculated one from the Alexandria database"}, "ground_state": {"method": "r²SCAN", "program": "our DFT code", "energy_above_hull_meV_per_atom": 43, "magnetic_order": "none"}, "run_times": {"this_property": ["Our DFT code, r²SCAN single point with Bader charges (8 atoms, 520 k-points): 63 s on 4 vCPUs (AMD EPYC)."]}}